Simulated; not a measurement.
{"title": "Electromigration barriers: the Al vacancy on Al3V(101)", "crystal": {"formula": "Al3V", "structure": "D022", "space group": "I4/mmm (139)", "r²SCAN conventional cell's edges in Å, and its angles": [3.745, 3.745, 8.241, 90.0, 90.0, 90.0]}, "face": "An ideal cut, bare and relaxed, with no search for a reconstruction or segregation. It has Al outermost. Of this plane's 4 ideal cuts it's the lowest in r²SCAN, at the exact composition. Those cuts are all between whole layers. A face with only part of its top layer wasn't among them, and can be lower.", "method": "Plane-wave PAW DFT, in a periodic slab of 88 atoms, 8.5 Å thick, with its lowest layers held, about 15 Å of vacuum and a dipole correction, at the perfect crystal's lattice at 0 K, with no spin–orbit coupling or zero-point energy. The learned potential PET-MAD proposed the starting structures, and gives none of the values. Structures and vibrations are r²SCAN's, without spin, with 0.25 eV of Gaussian smearing and k-points about 0.21 Å⁻¹ apart. Energies are single points on an interpolated mesh that is twice as fine, extrapolated from 0.15 eV of smearing to none, each with a search for lower electronic and magnetic states at 0.27 Å⁻¹. PBEsol and RPBE take those structures, scaled to their own volumes of the crystal. The smooth cutoff's middle is 390 eV in r²SCAN and 360 eV in the others. The vibrations of form 2 were run separately, in 3 minutes on an H100, and aren't among its listed runs.", "lab_check": "This method missed its lab check. The main method differed from 11 measured barriers of a metal's own adatom, on faces of Al, Cu, Ir, Rh and W, by 22% on average (9 too high), and gave no value for 1 more. Our limit for passing is 20%. Vacancies, formation energies and compounds' faces are unchecked.", "our_tests": "In r²SCAN, on pure metals, larger slabs moved 47 defects' easiest barriers on average by 5% of their mean size (0.29 eV at most, and 8 by over 10%), their formation energies by 10% (0.22 eV, and 22), and 39 activation energies by 4% (0.28 eV, and 7). Denser k-points moved barriers and activation energies by under 1% on average, and δD's prefactor by up to twofold. Compounds' faces weren't tested so. A search can miss a lower form or route. ", "about": "As this defect travels it carries 1 Al atom the other way. A migration barrier is the highest saddle of the lowest route found on which the defect advances without end, over the lowest form that has the same atoms, which needn't lie on that route. How much it carries depends on its number too, so the activation energy adds its formation energy, with atoms taken from or given to the bulk. That is an effective energy at 300 °C, with the chemical potentials that the bulk's single defects set at the exact composition. δD is its number per area in equilibrium, with its vibrations' entropy, times its diffusion coefficient and an atom's volume, on a terrace with no steps or thermal expansion. Neither δD nor the activation energy is given where it forms for under 0.15 eV in this slab, since a face with so cheap a defect wouldn't stay as it was cut. Rates are from classical harmonic transition-state theory, with the forms in equilibrium with each other, and are poor for barriers under about 0.15 eV. All methods use r²SCAN's vibrations of all the free atoms, in which any mode under 1.0 THz counts as that, but for a saddle's unstable one. Diffusion is that of a walk on the listed hops. A hop with no prefactor of its own takes that of r²SCAN's limiting one, and a form with no vibrations of its own takes the entropy of r²SCAN's lowest. The walk's count of parallel paths can be threefold off. The temperatures stand for a working chip, an accelerated test and the hottest step in making its wiring, at zero pressure. The current's force isn't calculated here. Lengths are in Å, volumes in Å³, charges in e and moments in μB. Bader charges are rough, and are left out where the program found their basins unstable.", "search": {"about": "The potential tried hops of near atoms of either element into an empty site, and of two in a chain where one alone fell back. The defect had to stay within about 5 Å across, with at most three further misplaced atoms or empty sites, and no deeper than 1.6 Å. That width left out its displaced neighbours. A second search, from another seed, went on from the first. It sought no saddle over 7 eV. r²SCAN screened the likely hops by single points, and refined the lowest routes by climbing-image elastic bands.", "on the potential": {"forms": 8, "elastic bands": 30}, "in r²SCAN": {"single points": 9, "relaxations": 3, "elastic bands": 4}}, "supercell": [[7.4895, -9.052, 0.0], [7.4895, 9.052, 0.0], [0.0, 0.0, 24.0]], "top layers of the clean face, in r²SCAN": {"Al": {"mean moment": -0.01}}, "forms, with energies over each method's lowest": [{"form": 1, "energy, eV": {"r²SCAN": 0.0, "PBEsol": 0.0, "RPBE": 0.0}, "in r²SCAN": {"parts": [{"part": "Al vacancy", "site's depth under the top": 0.0, "neighbours": {"Al": "2 at 2.51, 2 at 2.83, 1 at 2.94", "V": "1 at 2.80"}, "neighbours in the perfect cell": {"Al": "2 at 2.64, 1 at 2.72, 2 at 2.75", "V": "1 at 2.79"}}], "structure": {"elements, in order": "Al24V8Al47V8", "positions": [[3.7447, 0.448, 6.5], [9.3618, -6.7283, 7.3523], [3.7447, 4.1995, 8.2046], [7.4895, 0.448, 6.5], [5.6171, 2.3237, 7.3523], [7.4895, 4.1995, 8.2046], [9.3618, 4.974, 6.5], [7.4895, 6.8497, 7.3523], [1.8724, -0.3265, 8.2046], [9.3618, -4.078, 6.5], [7.4895, -2.2023, 7.3523], [9.3618, -0.3265, 8.2046], [11.2342, 0.448, 6.5], [9.3618, 2.3237, 7.3523], [11.2342, 4.1995, 8.2046], [5.6171, -4.078, 6.5], [3.7447, -2.2023, 7.3523], [5.6171, -0.3265, 8.2046], [5.6171, 4.974, 6.5], [11.2342, -2.2023, 7.3523], [13.1066, -0.3265, 8.2046], [7.4895, -8.604, 6.5], [5.6171, -6.7283, 7.3523], [7.4895, -4.8525, 8.2046], [3.7447, 1.5492, 9.057], [7.4895, 1.5492, 9.057], [9.3618, 6.0752, 9.057], [9.3618, -2.9768, 9.057], [11.2342, 1.5492, 9.057], [5.6171, -2.9768, 9.057], [5.6171, 6.0752, 9.057], [7.4895, -7.5028, 9.057], [9.3561, -5.6313, 9.9034], [1.8716, 0.7777, 10.7738], [3.7449, 2.6579, 11.6389], [1.9862, 1.8313, 13.3883], [3.7448, 3.9284, 14.2027], [5.6228, 3.4208, 9.9034], [5.6178, 0.7776, 10.7738], [7.4572, 2.6568, 11.7127], [5.5035, 1.8311, 13.3887], [7.4642, 3.7561, 14.348], [7.5735, 1.1463, 14.9399], [7.4888, 7.9518, 9.9001], [7.4848, 5.299, 10.7677], [1.8752, -1.8657, 11.634], [7.4673, 6.388, 13.3109], [1.8637, -0.8563, 14.2375], [9.3261, 5.6276, 15.0537], [7.49, -1.1002, 9.9001], [7.4941, -3.7531, 10.7678], [9.3585, -1.8519, 11.6366], [7.5116, -2.664, 13.311], [9.4041, -0.7636, 14.3241], [9.3893, -3.3732, 15.0512], [9.3426, 3.4248, 9.9075], [9.3596, 0.7865, 10.7602], [11.2342, 2.683, 11.6233], [9.4201, 1.8958, 13.2902], [11.2339, 3.7688, 14.3565], [11.2341, 1.1373, 15.0573], [3.7448, -1.1019, 9.8942], [3.7447, -3.7501, 10.761], [5.6142, -1.8656, 11.6342], [3.7445, -2.6561, 13.3288], [5.6254, -0.8563, 14.2377], [5.6524, -3.4246, 15.0532], [11.2342, -1.1, 9.8955], [11.2341, -3.7443, 10.7593], [13.1098, -1.852, 11.6366], [11.2343, -2.5973, 13.289], [13.0643, -0.7635, 14.3243], [5.5898, 5.6787, 15.0515], [5.6364, -5.6272, 9.9075], [13.1088, 0.7866, 10.7603], [7.5218, -6.3952, 11.7128], [13.0482, 1.8958, 13.2903], [7.5145, -5.2962, 14.348], [7.4061, -7.9064, 14.9393], [7.4713, 9.049, 12.4706], [3.7446, 0.0023, 12.4432], [5.6083, 4.5297, 12.4592], [5.6196, -4.5074, 12.4777], [7.5076, -0.003, 12.4706], [9.3593, 4.5447, 12.4777], [9.3703, -4.5225, 12.4594], [11.2342, 0.0118, 12.4319]]}}}, {"form": 2, "energy, eV": {"r²SCAN": 0.14, "PBEsol": 0.24, "RPBE": 0.12}, "in r²SCAN": {"parts": [{"part": "Al vacancy", "site's depth under the top": 0.0}, {"part": "Al vacancy", "site's depth under the top": 0.0}, {"part": "Al adatom", "height over the top": 0.79, "straight beneath": "Al, 5.9 down", "neighbours": {"Al": "2 at 2.57, 1 at 2.64, 1 at 2.69"}}], "the parts' distances from each other": [3.74, 2.89, 2.89], "its vibrations' entropy over form 1's, in k": -1.1, "its share of these defects at 300 °C": 0.02}}, {"form": 3, "energy, eV": {"r²SCAN": 0.63, "PBEsol": 0.69, "RPBE": 0.57}, "in r²SCAN": {"parts": [{"part": "Al vacancy", "site's depth under the top": 0.0}, {"part": "Al vacancy", "site's depth under the top": 0.0}, {"part": "Al adatom", "height over the top": 0.71, "straight beneath": "Al, 5.8 down", "neighbours": {"Al": "1 at 2.57, 1 at 2.60, 1 at 2.68, 1 at 2.70"}}], "the parts' distances from each other": [4.9, 2.73, 2.81]}}], "hops, with energies likewise": [{"hop": 1, "from form": 1, "to form": 1, "moves": ["Al goes 2.5 Å, from Al's site to Al's site", "Al goes 2.5 Å, from Al's site to Al's site"], "saddle, eV": {"r²SCAN": 0.62, "PBEsol": 0.7, "RPBE": 0.56}, "r²SCAN Vineyard prefactor from form 1, THz": 2.2}, {"hop": 2, "from form": 1, "to form": 3, "moves": ["Al goes 2.83 Å, from Al's site to off the sites"], "saddle, eV": {"r²SCAN": 0.77, "PBEsol": 0.78, "RPBE": 0.68}}, {"hop": 3, "from form": 1, "to form": 3, "moves": ["Al goes 2.77 Å, from Al's site to off the sites"], "saddle, eV": {"r²SCAN": 0.93, "PBEsol": 0.96, "RPBE": 0.87}, "r²SCAN Vineyard prefactor from form 1, THz": 21.0}], "directions": {"along [010]": {"the hops in one period of r²SCAN's route, each in some orientation and sense": [1], "limiting hop": {"r²SCAN": 1, "PBEsol": 1, "RPBE": 1}, "migration barrier, eV": {"r²SCAN": 0.62, "PBEsol": 0.7, "RPBE": 0.56, "spread": "0.14 eV, or 23% of their mean size"}, "activation energy, with its formation, eV": {"r²SCAN": 0.94, "PBEsol": 1.06, "RPBE": 0.89, "spread": "0.18 eV, or 18% of their mean size"}, "rates": {"r²SCAN unstable mode, i THz": 1.3, "r²SCAN Vineyard prefactor from form 1, in the fixed cell, THz": 2.2, "log10 of the passages over one such saddle each way, per second, over the number of defects in the lowest form": {"100 °C": {"r²SCAN": 3.9, "PBEsol": 2.9, "RPBE": 4.8, "spread": 1.9}, "300 °C": {"r²SCAN": 6.9, "PBEsol": 6.2, "RPBE": 7.5, "spread": 1.3}, "400 °C": {"r²SCAN": 7.7, "PBEsol": 7.1, "RPBE": 8.2, "spread": 1.1}}}, "log10 of the defect's own diffusion coefficient at 300 °C, in cm²/s": {"r²SCAN": -8.0, "PBEsol": -8.6, "RPBE": -7.4}, "log10 of δD, in cm³/s": {"100 °C": {"r²SCAN": -23.3, "PBEsol": -25.0, "RPBE": -22.6, "spread": 2.4}, "300 °C": {"r²SCAN": -18.9, "PBEsol": -20.0, "RPBE": -18.4, "spread": 1.6}, "400 °C": {"r²SCAN": -17.7, "PBEsol": -18.6, "RPBE": -17.2, "spread": 1.4}}, "limiting saddle, in r²SCAN": {"moving atoms": [{"element": "Al", "off the straight line": 0.09, "neighbours": {"V": "1 at 2.57", "Al": "1 at 2.58, 1 at 2.64, 1 at 2.66, 1 at 2.70, 1 at 2.87"}}, {"element": "Al", "off the straight line": 0.09, "neighbours": {"V": "1 at 2.57", "Al": "1 at 2.58, 1 at 2.64, 1 at 2.66, 1 at 2.70, 1 at 2.87"}}], "structure": {"elements, in order": "Al24V8Al47V8", "positions": [[3.7447, 0.448, 6.5], [9.3618, -6.7283, 7.3523], [3.7447, 4.1995, 8.2046], [7.4895, 0.448, 6.5], [5.6171, 2.3237, 7.3523], [7.4895, 4.1995, 8.2046], [9.3618, 4.974, 6.5], [7.4895, 6.8497, 7.3523], [1.8724, -0.3265, 8.2046], [9.3618, -4.078, 6.5], [7.4895, -2.2023, 7.3523], [9.3618, -0.3265, 8.2046], [11.2342, 0.448, 6.5], [9.3618, 2.3237, 7.3523], [11.2342, 4.1995, 8.2046], [5.6171, -4.078, 6.5], [3.7447, -2.2023, 7.3523], [5.6171, -0.3265, 8.2046], [5.6171, 4.974, 6.5], [11.2342, -2.2023, 7.3523], [13.1066, -0.3265, 8.2046], [7.4895, -8.604, 6.5], [5.6171, -6.7283, 7.3523], [7.4895, -4.8525, 8.2046], [3.7447, 1.5492, 9.057], [7.4895, 1.5492, 9.057], [9.3618, 6.0752, 9.057], [9.3618, -2.9768, 9.057], [11.2342, 1.5492, 9.057], [5.6171, -2.9768, 9.057], [5.6171, 6.0752, 9.057], [7.4895, -7.5028, 9.057], [9.3618, -5.6323, 9.9316], [1.8724, 0.7774, 10.7802], [3.6479, 2.6449, 11.7924], [3.1904, 1.4762, 14.3779], [3.8301, 3.975, 14.396], [5.582, 3.4223, 9.9273], [5.6216, 0.8041, 10.7595], [7.4669, 2.686, 11.6509], [5.6151, 1.8992, 13.3615], [7.4873, 3.7898, 14.3425], [7.6013, 1.1595, 14.9831], [7.4783, 7.9494, 9.8788], [7.486, 5.2975, 10.7461], [1.8723, -1.8629, 11.5949], [7.4827, 6.3974, 13.2707], [1.8723, -0.8674, 14.1329], [9.3619, 5.6583, 15.0287], [7.4963, -1.0953, 9.8952], [7.4975, -3.7495, 10.7721], [9.3618, -1.8396, 11.6513], [7.4751, -2.6048, 13.3061], [9.3618, -0.7607, 14.3005], [9.3617, -3.3479, 15.0373], [9.3618, 3.4225, 9.8989], [9.3618, 0.7903, 10.7546], [11.2568, 2.6859, 11.6509], [9.3618, 1.9235, 13.2467], [11.2364, 3.7897, 14.3426], [11.1223, 1.1593, 14.9831], [3.7559, -1.1027, 9.8788], [3.7483, -3.7546, 10.7461], [5.6215, -1.8602, 11.6066], [3.7514, -2.6545, 13.2706], [5.5971, -0.7873, 14.2194], [5.5552, -3.3161, 15.0848], [11.2272, -1.0953, 9.8952], [11.2261, -3.7495, 10.772], [13.1021, -1.8601, 11.6066], [11.2486, -2.605, 13.3062], [13.1265, -0.7874, 14.2192], [5.6789, 5.736, 15.0849], [5.6522, -5.6298, 9.9272], [13.102, 0.804, 10.7595], [7.5862, -6.4072, 11.7924], [13.1085, 1.8989, 13.3615], [7.4039, -5.077, 14.3959], [8.0437, -7.5758, 14.378], [7.4338, 9.0153, 12.3864], [3.8003, -0.0366, 12.3863], [5.6305, 4.5645, 12.4574], [5.6036, -4.4876, 12.4575], [7.4873, 0.0256, 12.4517], [9.3619, 4.5493, 12.4501], [9.3618, -4.449, 12.4889], [11.2364, 0.0255, 12.4516]]}}}, "across [010]": {"the hops in one period of r²SCAN's route, each in some orientation and sense": [3, 2], "limiting hop": {"r²SCAN": 3, "PBEsol": 3, "RPBE": 3}, "migration barrier, eV": {"r²SCAN": 0.93, "PBEsol": 0.96, "RPBE": 0.87, "spread": "0.09 eV, or 10% of their mean size"}, "activation energy, with its formation, eV": {"r²SCAN": 1.25, "PBEsol": 1.33, "RPBE": 1.2, "spread": "0.13 eV, or 10% of their mean size"}, "rates": {"r²SCAN unstable mode, i THz": 3.1, "r²SCAN Vineyard prefactor from form 1, in the fixed cell, THz": 21.0, "log10 of the passages over one such saddle each way, per second, over the number of defects in the lowest form": {"100 °C": {"r²SCAN": 0.8, "PBEsol": 0.3, "RPBE": 1.6, "spread": 1.3}, "300 °C": {"r²SCAN": 5.2, "PBEsol": 4.9, "RPBE": 5.7, "spread": 0.8}, "400 °C": {"r²SCAN": 6.4, "PBEsol": 6.1, "RPBE": 6.8, "spread": 0.7}}}, "log10 of the defect's own diffusion coefficient at 300 °C, in cm²/s": {"r²SCAN": -9.2, "PBEsol": -9.5, "RPBE": -8.7}, "log10 of δD, in cm³/s": {"100 °C": {"r²SCAN": -26.0, "PBEsol": -27.1, "RPBE": -25.4, "spread": 1.7}, "300 °C": {"r²SCAN": -20.1, "PBEsol": -20.9, "RPBE": -19.7, "spread": 1.2}, "400 °C": {"r²SCAN": -18.5, "PBEsol": -19.1, "RPBE": -18.2, "spread": 0.9}}, "limiting saddle, in r²SCAN": {"moving atoms": [{"element": "Al", "off the straight line": 0.05, "neighbours": {"Al": "2 at 2.48, 1 at 3.04", "V": "1 at 3.04"}}], "structure": {"elements, in order": "Al24V8Al47V8", "positions": [[3.7447, 0.448, 6.5], [9.3618, -6.7283, 7.3523], [3.7447, 4.1995, 8.2046], [7.4895, 0.448, 6.5], [5.6171, 2.3237, 7.3523], [7.4895, 4.1995, 8.2046], [9.3618, 4.974, 6.5], [7.4895, 6.8497, 7.3523], [1.8724, -0.3265, 8.2046], [9.3618, -4.078, 6.5], [7.4895, -2.2023, 7.3523], [9.3618, -0.3265, 8.2046], [11.2342, 0.448, 6.5], [9.3618, 2.3237, 7.3523], [11.2342, 4.1995, 8.2046], [5.6171, -4.078, 6.5], [3.7447, -2.2023, 7.3523], [5.6171, -0.3265, 8.2046], [5.6171, 4.974, 6.5], [11.2342, -2.2023, 7.3523], [13.1066, -0.3265, 8.2046], [7.4895, -8.604, 6.5], [5.6171, -6.7283, 7.3523], [7.4895, -4.8525, 8.2046], [3.7447, 1.5492, 9.057], [7.4895, 1.5492, 9.057], [9.3618, 6.0752, 9.057], [9.3618, -2.9768, 9.057], [11.2342, 1.5492, 9.057], [5.6171, -2.9768, 9.057], [5.6171, 6.0752, 9.057], [7.4895, -7.5028, 9.057], [9.3585, -5.6298, 9.9059], [1.8657, 0.7733, 10.7644], [3.745, 2.6594, 11.6489], [1.9267, 1.7904, 13.371], [3.5616, 3.7925, 14.2333], [5.6184, 3.4254, 9.8979], [5.6183, 0.7905, 10.7647], [7.4618, 2.6568, 11.6738], [5.5148, 1.8627, 13.421], [7.7788, 3.7297, 14.2397], [7.5404, 1.1065, 15.0026], [7.4832, 7.9471, 9.901], [7.4855, 5.2974, 10.7774], [1.8583, -1.8678, 11.6478], [7.4339, 6.3557, 13.3744], [1.8887, -0.8371, 14.2207], [9.4726, 5.7054, 15.0483], [7.5072, -1.0998, 9.9035], [7.4906, -3.7463, 10.7589], [9.3887, -1.8599, 11.6862], [7.4467, -2.624, 13.2668], [9.4042, -0.7536, 14.3503], [9.2306, -3.3278, 15.0026], [9.3477, 3.4267, 9.8995], [9.3608, 0.7799, 10.7537], [11.221, 2.6906, 11.6101], [9.4171, 1.8482, 13.2926], [11.2704, 3.7989, 14.3511], [11.2674, 1.1754, 15.0886], [3.7335, -1.0965, 9.8905], [3.7557, -3.7405, 10.7416], [5.6112, -1.8354, 11.6024], [3.788, -2.6264, 13.2872], [5.6111, -0.7856, 14.2479], [5.6494, -3.3631, 15.0729], [11.2342, -1.1084, 9.8995], [11.2337, -3.7514, 10.7845], [13.1069, -1.8724, 11.6534], [11.3011, -2.6685, 13.3803], [13.0592, -0.5957, 14.1905], [5.6778, 4.0684, 15.5011], [5.6324, -5.6296, 9.8987], [13.1032, 0.7835, 10.757], [7.516, -6.3883, 11.6848], [13.0485, 1.9446, 13.2625], [7.4431, -5.2732, 14.3496], [7.3533, -7.8804, 14.9864], [7.4629, 9.0483, 12.4651], [3.7453, 0.0201, 12.4268], [5.625, 4.5347, 12.499], [5.6131, -4.4953, 12.449], [7.5067, 0.0182, 12.4472], [9.4123, 4.5636, 12.4459], [9.3335, -4.5259, 12.4844], [11.2277, 0.0157, 12.4423]]}}}}, "for reference, copper's vacancy on (111), calculated alike": {"migration barrier, eV": {"r²SCAN": 0.74, "PBEsol": 0.75, "RPBE": 0.63}, "activation energy, with its formation, eV": {"r²SCAN": 1.61, "PBEsol": 1.68, "RPBE": 1.35}}, "doubts": ["Some of these results are doubtful; see the notes after them."], "notes_on_the_results": {"doubts": ["On the potential it also had a lower form that was too wide, deep or tangled to be followed.", "The search found other magnetic states, lower by up to 0.20 eV in r²SCAN. Their energies are used, but their structures weren't relaxed again. r²SCAN tends to overstate metals' magnetism.", "In r²SCAN the Al adatom on (101) forms for under 0.15 eV, so in equilibrium this face wouldn't stay as it was cut."]}, "run_times": ["r²SCAN relaxation of the crystal, and its stresses in each functional, in the DFT code (4 atoms): 86 s on 16 vCPUs (AMD EPYC).", "r²SCAN relaxation of the clean face in the DFT code (11 atoms): 11 s on 16 vCPUs (AMD EPYC).", "r²SCAN relaxation, 4 runs (87 to 88 atoms): 9 to 13 s each on one H100.", "r²SCAN single point, with a search for lower electronic states, in the DFT code (88 atoms): 2,205 s on 16 vCPUs (Intel Xeon).", "PBEsol single point, with a search for lower electronic states, in the DFT code, 7 runs (87 to 88 atoms): 14 to 26 s each on one H100.", "RPBE single point, with a search for lower electronic states, in the DFT code, 7 runs (87 to 88 atoms): 15 to 34 s each on one H100.", "r²SCAN vibrations in the DFT code (88 atoms): 39 s on one H100.", "search for forms and paths on a learned potential, 2 runs (87 atoms): 321 to 511 s each on 16 vCPUs (AMD EPYC).", "r²SCAN single points on proposed structures in the DFT code, 3 runs (87 atoms): 12 to 18 s each on one H100.", "r²SCAN climbing-image elastic band in the DFT code, 4 runs (87 atoms): 27 to 33 s each on one H100.", "r²SCAN single point, with a search for lower electronic states, in the DFT code, 6 runs (87 atoms): 51 to 98 s each on one H100.", "r²SCAN vibrations, for some of the atoms, in the DFT code, 10 runs (87 atoms): 55 to 95 s each on one H100."]}